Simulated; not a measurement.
{"formula": "V4WRh", "space_group": "C2/m", "property": "orbital make-up of the electronic states", "method": {"name": "r²SCAN, with Löwdin's projections of the states", "program": "our DFT code", "known_error": "In our tests on 61 crystals, our DFT code and VASP agreed within 0.05 eV on a centre and 1 point on a share nine times in ten, but another choice of orbitals often changes a share by 10 to 60% of itself, and typically moves a centre by 0.1 eV, or by 0.3 for an early metal's d and 0.7 for a metal's p."}, "notes": ["Our DFT code projects the states on free atoms' orbitals, made orthogonal by Löwdin's method, and our own script averages over energy, so counts and shares are approximate.", "A shell's centre is the mean energy of the middle 80% of its filled states, over all its element's atoms, and its marks are the means around their 10% and 90% points. Its count includes its share of the bonds, so a formally empty shell has one too.", "Energies are from the Fermi level, and states are counted down to −12 eV, or −17 for V 3d and W 5d. A shell may have gaps between its marks, so its centre is a mean and needn't be a level. Weight in a distant band can pull a mark far out, and the centre too.", "Densities of states are of both spins, and are converged to about 5%, except beside narrow peaks and in dips. Those at the Fermi level are averaged over about 0.1 eV, so beside a steep edge they take in its tail.", "The rest of the states lies in shells that aren't named, such as most elements' outer s, or in no orbital, as between the atoms. Most metals' empty p shells aren't projected on, so their neighbours' counts and shares take in part of that weight.", "These states are calculated without spin–orbit coupling, which would split W 5d."], "values": {"filled_shells": {"V 3d": {"electrons_per_atom": 3.9, "centre_eV": -1.94, "lower_mark_eV": -4.2, "upper_mark_eV": -0.6}, "W 5d": {"electrons_per_atom": 5.1, "centre_eV": -2.57, "lower_mark_eV": -4.5, "upper_mark_eV": -0.9}, "Rh 4d": {"electrons_per_atom": 8.2, "centre_eV": -3.77, "lower_mark_eV": -4.9, "upper_mark_eV": -1.8}}, "states_at_the_fermi_level_per_eV_per_atom": 0.57, "mean_states_per_eV_per_atom_in_ranges_from_the_fermi_level": {"−1.5 to 0 eV": 1.1, "−0.3 to 0 eV": 0.5, "0 to 0.3 eV": 0.83, "0 to 1.5 eV": 1.07}, "shares_at_the_fermi_level_percent": {"V 3d": 73, "Rh 4d": 9, "W 5d": 7, "the rest": 12}, "states_at_the_fermi_level_per_eV_per_atom_of_its_element": {"V 3d": 0.63, "W 5d": 0.23, "Rh 4d": 0.3}}, "structure": {"cell": {"a": 9.543, "b": 3.013, "c": 6.002, "beta": 108.38}, "sites": [["V", "4i", 0.3284, 0, 0.6658], ["V", "4i", 0.3318, 0, 0.1641], ["W", "2a", 0, 0, 0], ["Rh", "2c", 0, 0, 0.5]], "relaxed_in": "r²SCAN", "starting_structure": "a calculated one from the Alexandria database"}, "ground_state": {"method": "r²SCAN", "program": "our DFT code", "energy_above_hull_meV_per_atom": 15, "magnetic_order": "none"}, "notes_on_the_results": {"notes": ["Within 1.5 eV of the Fermi level the density of states, per eV and atom and averaged over about 0.1 eV, is highest (1.86) at −1.35 eV. It stays above half of that from −2.28 to −0.73 eV, which reaches beyond those 1.5 eV. Within 1.5 eV of the Fermi level it is lowest (0.50) at −0.15 eV."]}, "run_times": {"this_property": ["Our DFT code, r²SCAN single point with density of states (6 atoms, 864 k-points, 6,348-point k-mesh for the density of states): 34 s on 16 vCPUs (AMD EPYC)."]}}